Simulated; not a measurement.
{"formula": "TaRuSb", "space_group": "F-43m", "property": "effective masses", "method": {"name": "r²SCAN without spin–orbit coupling or phonons, as the bare bands' conductivity masses, averaged over each edge's carriers at 300 K", "program": "The DFT code and BoltzTraP2 26.3.1", "known_error": "We have no test on the edges of a gap that may lie between d levels, whose masses depend strongly on the functional."}, "notes": ["The distance to the next band is the least at one k-point, among the states within 0.1 eV of the edge.", "Spin–orbit coupling on its heavy atoms can change the masses markedly.", "Spin–orbit coupling splits a degenerate valence top, and in our tests on nine cubic crystals made the holes' density-of-states mass 1.8 times lighter."], "caution": "The crystal's structure or ground state is in some doubt; see the notes after the results.", "structure": {"cell": {"a": 6.154}, "sites": [["Ta", "4a", 0, 0, 0], ["Ru", "4c", 0.25, 0.25, 0.25], ["Sb", "4b", 0.5, 0.5, 0.5]], "relaxed_in": "r²SCAN", "starting_structure": "a calculated one from the Materials Project"}, "values": {"electron_mass_mₑ": 0.34, "electron_density_of_states_mass_mₑ": 0.71, "effective_density_of_conduction_states_at_300_K_per_cm3": 1.5e+19, "conduction_bottom_at": "X", "distance_to_the_next_conduction_band_eV": 1.04, "hole_mass_mₑ": 0.7, "hole_density_of_states_mass_mₑ": 2.8, "effective_density_of_valence_states_at_300_K_per_cm3": 1.2e+20, "valence_top_at": "L", "distance_to_the_next_valence_band_eV": 0.0}, "ground_state": {"method": "r²SCAN", "program": "dft", "energy_above_hull_meV_per_atom": 0, "magnetic_order": "none"}, "notes_on_the_results": {"notes": ["Two bands meet at the valence top.", "The remaining notes are on the crystal's structure and ground state.", "Without spin–orbit coupling, a narrow gap in r²SCAN of a compound of Sb, Te, Hg or Tl can be too wide as well as too narrow."]}, "run_times": {"this_property": ["r²SCAN single point with band energies, 6 runs (3 atoms, 6×6×6 k-mesh): from 3 s (bands at 45 k-points) to 14 s (bands at 320 k-points) on 4 vCPUs, summing to 46 s.", "BoltzTraP2, band interpolation and Boltzmann transport (3 atoms, 4 bands, 464 irreducible k-points): 34 s on 4 vCPUs (Intel Xeon).", "Together these used 5.3 vCPU-minutes."]}}